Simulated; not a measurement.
{"formula": "Ba3Th2ZrAs6", "space_group": "C2/m", "property": "band gap", "method": {"name": "HSE06, without phonons or spin–orbit coupling, but for the values that name the coupling", "program": "dft", "known_error": "In our tests on 27 semiconductors to which it gave under 1 eV, HSE06 missed the measured gap by 0.2 eV on average."}, "notes": ["The change that spin–orbit coupling makes to the gap is from HSE06 made self-consistent with it.", "The gap with the coupling is the one to compare with measurement.", "In our tests on 16 gaps under 4 eV, HSE06 with the coupling was 0.2 eV narrower than measured on average, and it can be 1 eV narrower in an ionic crystal.", "Coordinates of k are in the reciprocal axes of the conventional cell."], "values": {"band_gap_eV": 0.28, "gap_type": "indirect", "valence_top_at": "Γ", "conduction_bottom_at": "zone-boundary point k = (0, 1, 0)", "least_direct_gap_eV": 0.77, "least_direct_gap_at": "zone-boundary point k = (0.5, 0.5, −0.5)", "band_gap_with_spin_orbit_eV": 0.15, "least_direct_gap_with_spin_orbit_eV": 0.57}, "structure": {"cell": {"a": 7.461, "b": 12.925, "c": 7.872, "beta": 108.46}, "sites": [["Ba", "2a", 0, 0, 0], ["Ba", "4g", 0, 0.3316, 0], ["Th", "4h", 0, 0.1664, 0.5], ["Zr", "2d", 0, 0.5, 0.5], ["As", "4i", 0.2518, 0, 0.7096], ["As", "8j", 0.2286, 0.3408, 0.7083]], "relaxed_in": "r²SCAN+rVV10", "starting_structure": "a calculated one from the Alexandria database"}, "ground_state": {"method": "r²SCAN+rVV10", "program": "dft", "energy_above_hull_meV_per_atom": 21, "band_gap_eV": 0.18, "band_gap_with_spin_orbit_eV": 0.07, "magnetic_order": "none"}, "run_times": {"this_property": ["HSE06 single point with band energies, 3 runs (12 atoms): from 30 s (18 k-points, bands at 2 k-points) to 91 s (45 k-points, bands at 7 k-points) on 16 vCPUs (Intel Xeon), summing to 2.9 min.", "HSE06+SOC single point with band energies (12 atoms, 18 k-points, bands at 2 k-points): 66 s on 32 vCPUs (AMD EPYC).", "Together these used 82 vCPU-minutes."]}}